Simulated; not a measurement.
{"material": "amorphous Al₇₉La₁₆Ti₅ oxide", "nominal_atomic_percent": {"Al": 31.29, "La": 6.34, "O": 60.4, "Ti": 1.98}, "how_its_cells_were_made": "The learned potential PET-MAD-S 1.6 cooled 6 melts of about 101 atoms (starting temperature 3100 to 3400 K) at 68 to 76 K/ps, with its pressure corrected to DFT's, to 45% of their starting temperature, and then to 300 K in a few ps. VASP, in r²SCAN+rVV10 without spin, then relaxed each glass's atoms and volume at 0 K. Springs kept the hot anions from pairing. So fast a quench leaves more disorder than a real glass has, and the composition may really crystallise or unmix.", "cell": "Number 1 of 6. One cell's values scatter about the glass's.", "atoms_in_the_cell": {"Al": 32, "La": 6, "O": 61, "Ti": 2}, "structure": {"method": "A learned potential's quench, last relaxed in r²SCAN+rVV10 by our DFT code.", "cubic_cell_side_angstrom": 10.58, "positions_angstrom": {"Al": [[7.29, 7.04, 1.97], [1.92, 5.44, 9.14], [6.03, 5.15, 3.51], [0.49, 2.81, 2.07], [1.46, 6.86, 4.38], [7.44, 7.43, 6.48], [7.41, 9.26, 4.32], [2.55, 2.45, 7.61], [9.63, 9.24, 2.39], [9.88, 0.79, 0.28], [2.51, 8.88, 2.61], [4.47, 5.79, 0.67], [6.81, 6.11, 9.51], [2.29, 0.72, 0.46], [0.49, 8.99, 9.52], [8.94, 3.8, 0.26], [9.56, 2.29, 8.13], [8.13, 4.19, 6.28], [0.23, 9.76, 4.67], [8.9, 6.55, 4.21], [4.79, 2.39, 2.79], [6.09, 2.72, 0.68], [3.06, 3.32, 10.58], [4.08, 0.42, 8.68], [4.58, 7.58, 4.81], [2.03, 7.53, 6.87], [1.17, 0.13, 6.98], [2.18, 1.93, 4.55], [7.23, 10.47, 8.2], [8.39, 8.76, 10.14], [9.36, 9.03, 7.2], [3.25, 8.0, 9.77]], "La": [[8.0, 1.9, 3.42], [0.5, 4.29, 5.74], [4.55, 10.41, 5.44], [0.48, 6.35, 1.33], [4.58, 5.29, 7.1], [5.42, 9.57, 1.07]], "O": [[7.0, 9.86, 9.81], [9.14, 7.3, 7.51], [3.05, 6.74, 8.5], [4.25, 7.52, 0.51], [3.99, 9.52, 9.47], [0.84, 6.09, 7.71], [9.19, 7.52, 2.34], [8.0, 1.47, 7.74], [4.47, 3.36, 1.22], [2.8, 5.14, 0.28], [5.63, 5.95, 1.99], [2.17, 7.13, 2.81], [3.71, 1.57, 3.83], [1.61, 0.36, 5.13], [3.98, 8.82, 3.64], [2.87, 0.64, 7.41], [1.02, 8.24, 5.35], [8.09, 5.81, 5.71], [0.84, 0.08, 10.3], [1.85, 2.39, 1.0], [6.89, 8.64, 2.67], [0.63, 1.79, 7.65], [9.4, 4.02, 7.57], [1.65, 8.04, 10.48], [0.34, 5.15, 9.88], [4.38, 2.76, 7.54], [10.16, 10.24, 6.28], [6.15, 8.25, 5.28], [9.47, 2.28, 9.92], [9.82, 7.55, 9.97], [5.86, 1.33, 1.81], [9.46, 9.72, 8.88], [3.45, 1.54, 9.92], [3.67, 8.13, 6.25], [5.58, 0.46, 7.71], [7.67, 5.79, 3.21], [8.31, 5.13, 9.74], [2.47, 3.77, 8.81], [10.13, 4.17, 1.53], [8.62, 8.09, 5.05], [6.5, 6.65, 7.84], [5.36, 5.21, 9.83], [6.59, 3.9, 6.96], [0.76, 9.36, 2.92], [10.57, 5.93, 4.07], [6.59, 0.27, 4.52], [9.97, 1.47, 1.89], [1.07, 2.93, 3.69], [2.3, 6.01, 5.66], [7.6, 9.23, 7.08], [3.04, 10.17, 1.53], [9.11, 9.83, 0.83], [6.18, 2.37, 9.6], [5.02, 5.87, 4.78], [7.26, 7.39, 0.18], [1.28, 9.01, 7.88], [9.1, 10.15, 3.79], [5.91, 3.41, 3.65], [8.89, 3.21, 5.06], [7.6, 3.31, 1.24], [2.37, 2.99, 5.95]], "Ti": [[6.13, 2.38, 7.86], [9.77, 6.02, 8.69]]}}, "density": {"method": "The volume that VASP's r²SCAN+rVV10 gave after the learned potential's quench.", "known_error": "It was 4% from the measured density (root mean square) in 45 oxide glasses and dense films.", "g_per_cm3": 3.88}, "thermal_conductivity": {"method": "Calculated by the harmonic theory of Allen and Feldman, in r²SCAN+rVV10 without spin, by our plane-wave PAW DFT code. That relaxed the cell's atoms again at its volume, to 0.003 eV/Å, and found its force constants by perturbation theory, at 500 eV and Γ. They were interpolated to 4×4×4 wavevectors, with the long-ranged forces of the Born charges. A mode's diffusivity sums its couplings to the others by the heat flux, and we gave that sum's delta function a Gaussian's standard deviation of 1.4 meV, which is four spacings of the lower half of the modes. The modes have Bose–Einstein statistics, and the structure is frozen at every temperature. Anharmonicity, the long free paths of sound waves, any electrons' heat and a film's interfaces are left out.", "known_error": "It usually reads low, and it failed its check on films. For about 55 bulk oxide glasses at room temperature, it gave a median 0.8 of the measured value, and 0.65 to 1.1 for eight in ten. About a quarter of those were measured as diffusivities, which we multiplied by our own heat capacities. For 19 oxide and nitride films the median was 0.8 too, but that range was 0.5 to 1.6, and it predicted the changes between one laboratory's films no better than assuming none. In–Zn and In–Ga–Zn oxides read 0.45 to 0.75, and no oxide of Hf or Zr could be checked. Other temperatures are nearly unchecked, and the cold values can be much lower still, as Si₃N₄'s was at 100 K.", "at_300_k_w_per_m_k": 1.12, "along_x_y_and_z_at_300_k_w_per_m_k": [1.19, 1.06, 1.12], "by_temperature_w_per_m_k": {"100 K": 0.448, "150 K": 0.69, "200 K": 0.877, "250 K": 1.02, "300 K": 1.12, "400 K": 1.25, "500 K": 1.33, "600 K": 1.38}}, "dielectric_response": {"method": "Perturbation theory in r²SCAN+rVV10 by our DFT code, on a shifted 2×2×2 mesh, with the ions' part from the harmonic modes at Γ. One soft mode can dominate that part in a cell.", "known_error": "These weren't themselves checked against measurements. In 356 oxide cells both constants were a median 2% above those of a method in VASP, whose static constant erred by about 25% against measured oxides. That one was 1.6 to 1.8 times too high for five of nine films with much La or Zr, and only 0.4 to 0.6 of the four highest measured constants, those of Nb₂O₅, SrTa₂O₆, LaLuO₃ and a bismuth borate.", "electronic_dielectric_constant": 3.19, "static_dielectric_constant": 11.5, "mean_born_charges_e": {"Al": 2.79, "La": 4.02, "O": -1.99, "Ti": 4.13}}, "run_times": ["r²SCAN+rVV10 relaxation, perturbation theory with a field and Allen–Feldman sums in our DFT code (101 atoms): 417 s on 16 vCPUs (AMD EPYC)."]}